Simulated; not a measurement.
{"formula": "YAg2Zn2", "space_group": "C2/m", "property": "optical response and colour of a metal", "method": {"name": "r²SCAN", "program": "dft", "known_error": "In our tests on 21 metals, its reflectance near 633 nm missed the measured one by 4 percentage points in the median, but by 19 to 28 in copper, TiN and AuAl₂, and in an earlier test by 38 in VN."}, "notes": ["The spectrum is that of independent particles, without local fields or spin–orbit coupling. The free electrons' damping isn't calculated, but taken as 0.1 eV. The transitions between bands are smeared by 0.1 eV, and their lifetimes, which would smooth peaks and dips, are left out.", "A reflectance is a flat surface's at normal incidence, and the colour is that of its mirror reflection in daylight. They and ε are means over polarisations. The film is free-standing and has that mean ε, and the sunlight is AM1.5G. The sphere is far smaller than the wavelength, and a value for a range is a mean over photon energy. The dip is the lowest clear local minimum from 390 to 750 nm, and its place is only rough.", "r²SCAN puts the filled d bands of Ag too high, so any transitions from them begin too low, in a true metal by some tenths of an eV.", "The lowest plasmon is taken as the first energy at which ε₁ rises through zero with an ε₂ under 2, or under 5 if that zero is sharp. The strongest peak of energy loss can lie far higher. Over 8 eV ε₁ often grazes zero, so the plasmon can be many eV wide, and another zero could have counted. Its energy hasn't been tested against measurement."], "values": {"unscreened_plasma_energy_of_free_electrons_eV": 5.03, "least_unscreened_plasma_energy_over_polarisations_eV": 4.35, "polarisation_of_plasmon_and_onset": "in the direction in which the crystal conducts best", "lowest_plasmon_eV": 10.86, "interband_onset_eV": null, "reflectance_percent": {"450 nm": 54, "550 nm": 53, "633 nm": 56, "650 nm": 56}, "permittivity_at_633_nm": {"ε1": -3.9, "ε2": 17}, "dip_in_reflectance": {"wavelength_nm": 520, "reflectance_percent": 51}, "interband_ε2": {"0.5 eV": 53, "0.75 eV": 44, "1 eV": 31, "1.25 eV": 23, "1.5 eV": 18, "2 eV": 16, "3 eV": 12, "5 eV": 5.7}, "plasmonic_quality_−ε1/ε2_at_633_nm": 0.23, "colour_CIELAB": {"L*": 78, "a*": 3, "b*": -1, "C*": 3}, "sunlight_absorbed_by_an_opaque_piece_percent": 38, "daylight_through_a_10_nm_film_percent": 29, "width_of_hyperbolic_range_eV": 0.0, "absorption_of_a_small_sphere_in_water_um2_per_um3": {"400 to 700 nm": 17, "700 to 1350 nm": 6.0}, "mean_interband_ε2_from_800_to_2500_nm": 33}, "structure": {"cell": {"a": 8.543, "b": 4.795, "c": 4.946, "beta": 112.96}, "sites": [["Y", "2a", 0, 0, 0], ["Ag", "4i", 0.2625, 0, 0.6768], ["Zn", "4i", 0.384, 0, 0.2567]], "relaxed_in": "r²SCAN", "starting_structure": "a calculated one from the Alexandria database"}, "ground_state": {"method": "r²SCAN", "program": "dft", "energy_above_hull_meV_per_atom": 76, "magnetic_order": "none"}, "notes_on_the_results": {"notes": ["The free electrons' plasma energy is 5.03 eV (5.8 nearly perpendicular to the ab plane, 4.8 at 3° from a and 4.3 along b). The plasmon is given for light polarised in the direction in which the crystal conducts best. With the transitions between bands, the lowest plasmon lies at 10.86 eV, where that polarisation's ε₁ rises through zero and ε₂, with the free electrons' part, is 0.97.", "For light polarised in the direction in which the crystal conducts best, the ε₂ of the transitions between bands is already over 1 at 0.3 eV, the lowest energy that is looked at, so no onset is given. A clear window, in which it stays under 1 just above the plasmon, is looked for only where the plasmon lies under 5 eV.", "At 633 nm, by axis, ε is −9.8 + 17i at 46° from c, −2.2 + 14i at 23° from a and 0.36 + 18i along b. Depending on the polarisation, the reflectance runs from 52 to 64%, a contrast of 12 points.", "The absorption of a small sphere of it in water has no strong, clear peak between 0.5 and 5 eV, but rises to 79 μm² per μm³ by 5 eV. The sphere's plasmon needs ε₁ near −3.5 and a small ε₂.", "From 2.14 eV to 2.73 eV, ε₁ is negative for one polarisation and positive for another, and that is the widest of several such stretches. But to count as hyperbolic it has to be larger in size than ε₂ in both, and no such range is 0.05 eV wide. Within that stretch it comes nearest at 2.60 eV, where ε is −6.6 + 13i at 37° from c and 1.9 + 15i at 14° from a.", "The remaining notes are on the crystal's structure and ground state.", "The crystal's relaxation began in space group P-1 with 5 atoms in the primitive cell, and ended within 0.03 Å of the higher symmetry of space group C2/m."]}, "run_times": {"this_property": ["r²SCAN single point with independent-particle optics (5 atoms, 700 k-points, 350-point k-mesh for the optics, 70 bands, k·p interpolation between the k-points): 83 s on 4 vCPUs (AMD EPYC)."]}}